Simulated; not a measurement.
{"series": "The ions of Ru(CO)ₙ(PF3), in the gas", "what_changes": "the number of CO ligands, n", "about": "These values are gathered from the members' own records, and the series may have further members that aren't given here. A pair of members is compared in the methods that have both. The methods disagree on it if two put it in opposite orders, each by more than any stated margin, and it's otherwise too close to tell if one is within that margin. Signs are counted likewise. A percentage is null where the mean size is within the margin. Agreement between methods doesn't show that they're right.", "quantities": [{"quantity": "the vertical ionisation energy, in eV", "methods_and_checks": ["Single points in PySCF, in a triple-zeta basis with diffuse functions (quadruple zeta for CCSD(T)), on ωB97X-D3(BJ) structures, with a shared spin–orbit shift and, unless the value is vertical, zero-point energy. A member may never have been made. The check that follows covers only the members that are marked as within it. On 24 measured vertical ionisation energies of transition metals' compounds (d⁰ and d¹⁰ halides and oxides, metallocenes and two carbonyls), ωB97M-V is off by a mean of 0.22 eV (2.3%), which passes the limit of 5% that was set beforehand, as do its trends."], "members": [{"member": "Ru(CO)(PF3)", "note": "The triplet of Ru(CO)(PF3) lies too close to its singlet to be sure of its spin.", "ωB97M-V": 7.52, "PBE0-D3(BJ)": 7.57, "r²SCAN-D4": 7.58, "B2GP-PLYP-D3(BJ)": 7.9, "CCSD(T)": 7.81}, {"member": "Ru(CO)2(PF3)", "ωB97M-V": 7.94, "PBE0-D3(BJ)": 8.07, "r²SCAN-D4": 8.14, "B2GP-PLYP-D3(BJ)": 8.39}, {"member": "Ru(CO)3(PF3)", "ωB97M-V": 8.29, "PBE0-D3(BJ)": 8.41, "r²SCAN-D4": 8.46, "B2GP-PLYP-D3(BJ)": 8.69}, {"member": "Ru(CO)4(PF3)", "ωB97M-V": 8.44, "PBE0-D3(BJ)": 8.54, "r²SCAN-D4": 8.55, "B2GP-PLYP-D3(BJ)": 8.74}], "agreement": {"margin": 0.05, "all methods": {"on_each_member's_sign": {"agree": 4, "disagree": 0}, "on_each_pair's_order": {"agree": 5, "disagree": 0, "too_close_to_tell": 1}}, "PBE0-D3(BJ) against ωB97M-V": {"on_each_member's_sign": {"agree": 4, "disagree": 0}, "on_each_pair's_order": {"agree": 6, "disagree": 0}, "mean_difference": 0.1, "mean_absolute_difference_as_percent_of_the_mean_size": 1.2, "mean_absolute_difference_in_changes_between_members_as_percent_of_their_mean_size": 8.4}, "r²SCAN-D4 against ωB97M-V": {"on_each_member's_sign": {"agree": 4, "disagree": 0}, "on_each_pair's_order": {"agree": 6, "disagree": 0}, "mean_difference": 0.135, "mean_absolute_difference_as_percent_of_the_mean_size": 1.7, "mean_absolute_difference_in_changes_between_members_as_percent_of_their_mean_size": 15.4}, "B2GP-PLYP-D3(BJ) against ωB97M-V": {"on_each_member's_sign": {"agree": 4, "disagree": 0}, "on_each_pair's_order": {"agree": 5, "disagree": 0, "too_close_to_tell": 1}, "mean_difference": 0.383, "mean_absolute_difference_as_percent_of_the_mean_size": 4.8, "mean_absolute_difference_in_changes_between_members_as_percent_of_their_mean_size": 15.1}}}, {"quantity": "the adiabatic ionisation energy, in eV", "methods_and_checks": ["Single points in PySCF, in a triple-zeta basis with diffuse functions (quadruple zeta for CCSD(T)), on ωB97X-D3(BJ) structures, with a shared spin–orbit shift and, unless the value is vertical, zero-point energy. A member may never have been made. Each ion has the lowest form that any start reached. Other isomers weren't searched for, and may lie lower. The check that follows covers only the members that are marked as within it. On 23 measured adiabatic ionisation energies of transition metals' compounds (small oxides, carbonyls, Cp compounds and three monofluorides), ωB97M-V is off by a mean of 0.22 eV (2.9%), which passes the limit of 5% that was set beforehand, as do its trends."], "members": [{"member": "Ru(CO)(PF3)", "note": "The triplet of Ru(CO)(PF3) lies too close to its singlet to be sure of its spin.", "ωB97M-V": 7.15, "PBE0-D3(BJ)": 7.28, "r²SCAN-D4": 7.36, "B2GP-PLYP-D3(BJ)": 7.65, "CCSD(T)": 7.5}, {"member": "Ru(CO)2(PF3)", "ωB97M-V": 7.11, "PBE0-D3(BJ)": 7.34, "r²SCAN-D4": 7.51, "B2GP-PLYP-D3(BJ)": 7.68}, {"member": "Ru(CO)3(PF3)", "ωB97M-V": 7.25, "PBE0-D3(BJ)": 7.48, "r²SCAN-D4": 7.67, "B2GP-PLYP-D3(BJ)": 7.8}, {"member": "Ru(CO)4(PF3)", "ωB97M-V": 7.45, "PBE0-D3(BJ)": 7.59, "r²SCAN-D4": 7.69, "B2GP-PLYP-D3(BJ)": 7.84}], "agreement": {"margin": 0.05, "all methods": {"on_each_member's_sign": {"agree": 4, "disagree": 0}, "on_each_pair's_order": {"agree": 4, "disagree": 0, "too_close_to_tell": 2}}, "PBE0-D3(BJ) against ωB97M-V": {"on_each_member's_sign": {"agree": 4, "disagree": 0}, "on_each_pair's_order": {"agree": 5, "disagree": 0, "too_close_to_tell": 1}, "mean_difference": 0.182, "mean_absolute_difference_as_percent_of_the_mean_size": 2.5, "mean_absolute_difference_in_changes_between_members_as_percent_of_their_mean_size": 34.8}, "r²SCAN-D4 against ωB97M-V": {"on_each_member's_sign": {"agree": 4, "disagree": 0}, "on_each_pair's_order": {"agree": 4, "disagree": 0, "too_close_to_tell": 2}, "mean_difference": 0.317, "mean_absolute_difference_as_percent_of_the_mean_size": 4.4, "mean_absolute_difference_in_changes_between_members_as_percent_of_their_mean_size": 70.5}, "B2GP-PLYP-D3(BJ) against ωB97M-V": {"on_each_member's_sign": {"agree": 4, "disagree": 0}, "on_each_pair's_order": {"agree": 4, "disagree": 0, "too_close_to_tell": 2}, "mean_difference": 0.502, "mean_absolute_difference_as_percent_of_the_mean_size": 6.9, "mean_absolute_difference_in_changes_between_members_as_percent_of_their_mean_size": 52.7}}}, {"quantity": "the adiabatic electron affinity, in eV", "methods_and_checks": ["Single points in PySCF, in a triple-zeta basis with diffuse functions (quadruple zeta for CCSD(T)), on ωB97X-D3(BJ) structures, with a shared spin–orbit shift and, unless the value is vertical, zero-point energy. A member may never have been made. Each ion has the lowest form that any start reached. Other isomers weren't searched for, and may lie lower. The check that follows covers only the members that are marked as within it. On 36 measured adiabatic electron affinities of transition metals' compounds (mostly oxides and carbonyls, with only two halides), ωB97M-V is off by a mean of 0.20 eV (9.8%), which passes the limit of 12% that was set beforehand, as do its trends."], "members": [{"member": "Ru(CO)(PF3)", "note": "The triplet of Ru(CO)(PF3) lies too close to its singlet to be sure of its spin.", "ωB97M-V": 1.56, "PBE0-D3(BJ)": 1.64, "r²SCAN-D4": 1.71, "B2GP-PLYP-D3(BJ)": 1.65, "CCSD(T)": 1.54}, {"member": "Ru(CO)2(PF3)", "ωB97M-V": 1.9, "PBE0-D3(BJ)": 2.06, "r²SCAN-D4": 2.19, "B2GP-PLYP-D3(BJ)": 2.2}, {"member": "Ru(CO)3(PF3)", "ωB97M-V": 1.99, "PBE0-D3(BJ)": 2.16, "r²SCAN-D4": 2.31, "B2GP-PLYP-D3(BJ)": 2.24}, {"member": "Ru(CO)4(PF3)", "ωB97M-V": 0.72, "PBE0-D3(BJ)": 0.93, "r²SCAN-D4": 1.09, "B2GP-PLYP-D3(BJ)": 0.85}], "agreement": {"margin": 0.05, "all methods": {"on_each_member's_sign": {"agree": 4, "disagree": 0}, "on_each_pair's_order": {"agree": 5, "disagree": 0, "too_close_to_tell": 1}}, "PBE0-D3(BJ) against ωB97M-V": {"on_each_member's_sign": {"agree": 4, "disagree": 0}, "on_each_pair's_order": {"agree": 6, "disagree": 0}, "mean_difference": 0.155, "mean_absolute_difference_as_percent_of_the_mean_size": 10.0, "mean_absolute_difference_in_changes_between_members_as_percent_of_their_mean_size": 9.6}, "r²SCAN-D4 against ωB97M-V": {"on_each_member's_sign": {"agree": 4, "disagree": 0}, "on_each_pair's_order": {"agree": 6, "disagree": 0}, "mean_difference": 0.283, "mean_absolute_difference_as_percent_of_the_mean_size": 18.3, "mean_absolute_difference_in_changes_between_members_as_percent_of_their_mean_size": 16.6}, "B2GP-PLYP-D3(BJ) against ωB97M-V": {"on_each_member's_sign": {"agree": 4, "disagree": 0}, "on_each_pair's_order": {"agree": 5, "disagree": 0, "too_close_to_tell": 1}, "mean_difference": 0.193, "mean_absolute_difference_as_percent_of_the_mean_size": 12.5, "mean_absolute_difference_in_changes_between_members_as_percent_of_their_mean_size": 18.1}}}, {"quantity": "the peak of the total cross section for ionisation by electrons, in Å²", "methods_and_checks": ["The binary-encounter-Bethe (BEB) model, on PySCF's Hartree–Fock orbitals with its threshold moved to DFT's ionisation energy, or on G₀W₀'s levels from ωB97X-D3(BJ). Both have core potentials beyond Ne. On 1 measured peak cross section of a transition metal's compound, BEB on Hartree–Fock's levels is off by 0.30 Å² (2.0%), but that is too few to judge."], "members": [{"member": "Ru(CO)(PF3)", "note": "The triplet of Ru(CO)(PF3) lies too close to its singlet to be sure of its spin.", "BEB on Hartree–Fock's levels": 13.8, "BEB on G₀W₀'s levels": 16.3}, {"member": "Ru(CO)2(PF3)", "BEB on Hartree–Fock's levels": 15.6, "BEB on G₀W₀'s levels": 18.5}, {"member": "Ru(CO)3(PF3)", "BEB on Hartree–Fock's levels": 17.3, "BEB on G₀W₀'s levels": 20.8}, {"member": "Ru(CO)4(PF3)", "BEB on Hartree–Fock's levels": 19.1, "BEB on G₀W₀'s levels": 23.0}], "agreement": {"BEB on G₀W₀'s levels against BEB on Hartree–Fock's levels": {"on_each_member's_sign": {"agree": 4, "disagree": 0}, "on_each_pair's_order": {"agree": 6, "disagree": 0}, "mean_difference": 3.2, "mean_absolute_difference_as_percent_of_the_mean_size": 19.5, "mean_absolute_difference_in_changes_between_members_as_percent_of_their_mean_size": 27.3}}}, {"quantity": "the mean static electronic polarisability, in Å³", "methods_and_checks": ["ωB97M-V without its VV10 term, in PySCF, with all electrons in x2c-TZVPPall and diffuse functions. The polarisability is the electronic part alone, from the dipole in small static fields. The check that follows covers only the members that are marked as within it. On 16 measured polarisabilities (of hydrides, halides, three metallocenes and OsO4), ωB97M-V is off by a mean of 0.31 Å³ (3.6%), which passes the limit of 6% that was set beforehand, as do its trends."], "members": [{"member": "Ru(CO)(PF3)", "note": "The triplet of Ru(CO)(PF3) lies too close to its singlet to be sure of its spin.", "ωB97M-V": 11.4}, {"member": "Ru(CO)2(PF3)", "ωB97M-V": 14.0}, {"member": "Ru(CO)3(PF3)", "ωB97M-V": 16.2}, {"member": "Ru(CO)4(PF3)", "ωB97M-V": 17.8}]}]}